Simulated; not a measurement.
{"formula": "CuMgInTe3", "space_group": "Cm", "property": "point defect", "of": {"defect": "Mg on In's site"}, "method": {"name": "r²SCAN+rVV10 supercell at one k-point, searched from several starting structures in PBEsol, corrected for its size, and set against HSE06's band edges", "program": "VASP 6.6.1, with our DFT code for the band edges and the permittivity, and pydefect 0.10.1 for the correction"}, "notes": ["Charges from +1 to −1 were calculated, in a supercell of 48 atoms whose images lie 10.9 Å apart. There, at one mean-value k-point, away from Γ, VASP relaxed eight defect structures with PBEsol, and then, with r²SCAN+rVV10, the best at each charge that the defect held. A relaxation stops, often at its first step in the second functional, once it is predicted to gain under 4 meV more in the first or 8 meV in the second, and that gain is counted. One that runs out of steps may have up to 50 meV left. The size correction (after Kumagai and Oba) uses a static permittivity of 10.5 to 11.0 by axis.", "The remaining notes are on the crystal's structure and ground state.", "r²SCAN+rVV10 puts Cu's and Ag's filled d levels too high, so such a compound's gap is typically 0.6 to 1.1 eV too narrow, and can close.", "With spin–orbit coupling a gap in r²SCAN+rVV10 is usually too narrow, so it needn't be nearer the real one than the gap without."], "caution": "Some of these results are doubtful; see the notes after them.", "structure": {"cell": {"a": 14.748, "b": 4.443, "c": 6.277, "beta": 115.18}, "sites": [["Cu", "2a", 0, 0, 0], ["Mg", "2a", 0.3384, 0, 0.3245], ["In", "2a", 0.6631, 0, 0.6373], ["Te", "2a", 0.1572, 0, 0.9131], ["Te", "2a", 0.4985, 0, 0.2042], ["Te", "2a", 0.8448, 0, 0.5957]], "relaxed_in": "r²SCAN+rVV10", "starting_structure": "a calculated one, made by putting other elements into a structure from the Materials Project or the Crystallography Open Database and relaxing it with the learned potential PET-OMat"}, "values": {"host_band_gap_eV": 1.42, "stable_charges": [0, -1], "transition_levels": [{"charges": "0/-1", "above_valence_band_eV": 0.22, "below_conduction_band_eV": 1.2}], "formation_energy_with_fermi_level_at_valence_band_top_eV": {"+1": 1.5, "0": 0.54, "-1": 0.77}, "formation_energy_with_fermi_level_in_mid_gap_eV": 0.06, "growth_for_these_energies": {"favours_the_defect": "most", "chemical_potentials_from_elements_at_0_K_eV": {"Mg": -1.97, "In": -1.09}, "in_equilibrium_with": ["the phases into which the crystal would decompose, in its place", "solid MgTe from the Materials Project", "solid CuInTe₂ from the Materials Project", "solid Cu₅Te₄ from our own calculations", "solid MgTe₂ from the Materials Project"]}, "opposite_growth": {"chemical_potentials_from_elements_at_0_K_eV": {"Mg": -1.63, "In": -0.44}, "in_equilibrium_with": ["the phases into which the crystal would decompose, in its place", "solid MgTe from the Materials Project", "solid InTe (structure by analogy)"], "adds_to_formation_energy_eV": 0.3}, "unpaired_electrons": {"0": 1, "-1": 0}}, "ground_state": {"method": "r²SCAN+rVV10", "program": "our DFT code", "energy_above_hull_meV_per_atom": 27, "magnetic_order": "none"}, "notes_on_the_results": {"notes": ["Aligned by the mean electrostatic potential, HSE06's valence-band top lies 0.45 eV below r²SCAN+rVV10's, and its conduction-band bottom 0.12 eV above r²SCAN+rVV10's, whose gap is 0.86 eV with the supercell's settings. These values leave out spin–orbit coupling, which narrows the ground state's gap by 0.12 eV. Unless it is said below, a deep level stays put while those edges move, so its depth changes by that edge's shift.", "At a charge of −1, it has 4 Te at 2.73 to 2.81 Å, where In had 4 Te at 2.77 to 2.84 Å. At a charge of 0, with one unpaired electron, it has 4 Te at 2.74 to 2.81 Å, where In had 4 Te at 2.77 to 2.84 Å.", "These energies put the crystal 27 meV per atom above its competing phases of other formulas, which is within the functional's error, so it is taken as level with them, which narrows the chemical potentials' range or fixes them.", "The following capture's numbers are only for information, and aren't settled, since its level may in truth be shallow. At a charge of 0 the defect can capture an electron from the conduction-band bottom, which frees 1.19 eV. The atoms then move, by 0.6 amu^½ Å in mass-weighted distance, and give 0.04 eV to phonons, so the emission peaks at 1.15 eV. Of that relaxation, 0.03 eV is the correction for the cell's size, mostly for the ions' polarisation beyond it. The motion and its forces are only those within the cell. They relax too little within the cell for the phonons' energy to be told from noise, but by a classical estimate the band is 0.11 eV wide at half its height at 300 K. The two states' parabolas cross 8.2 eV up, which is the classical barrier to capture without light. Any error in HSE06's gap passes into these energies.", "These further numbers aren't settled. At a charge of 0 the search for a trapped hole found one that is bound by 0.07 eV, but only 18% of it lies on its leading atom. The distortion that traps the hole costs 0.07 eV, so that its light would peak at 1.28 eV.", "With the Fermi level less than 0.65 eV below the conduction-band bottom its energy is below zero, so it would form until it had pushed the Fermi level back.", "At a charge of +1, where it isn't stable, the last carriers may be the band's own, which only so small a cell holds near the defect. The level (0/−1) lies inside r²SCAN's own valence band, and would leave the gap if it moved with that edge to HSE06's. The depth of the level (0/−1) is nearly all the valence-band top's move to HSE06's and the size correction, so it may in truth be shallow. Only the nearest neighbours are listed, so longer bonds may be left out."], "on_the_method": {"known_error": "This sort of defect wasn't checked systematically, but donors' levels deeper than 0.1 eV were 0.4 eV from measured ones on average, and anion vacancies' 0.6 eV; formation energies were 0.5 eV off for Schottky and Frenkel pairs, nearly all in halides, and a like calculation of neutral oxygen vacancies was 0.8 eV off."}}, "run_times": {"this_property": ["Our DFT code, r²SCAN single point, 2 runs (6 atoms): 12 s (48 k-points) and 22 s (192 k-points) on 4 vCPUs (AMD EPYC).", "Our DFT code, r²SCAN single point with band energies, 2 runs (6 atoms, 135 k-points): 18 s (bands at 22 k-points) and 35 s (bands at 164 k-points) on 4 vCPUs (AMD EPYC).", "Our DFT code, HSE06 single point with band energies (6 atoms, 72 k-points, bands at 3 k-points): 80 s on 16 vCPUs (AMD EPYC).", "Our DFT code, r²SCAN single point with band energies (6 atoms, 135 k-points, bands at 4 k-points): 12 s on 4 vCPUs (Intel Xeon 6975P-C).", "Our DFT code, r²SCAN DFPT Γ-point phonons, permittivity and Born charges with their ground state (6 atoms, 135 k-points, further k-points of its own for the field's response): 4.6 min on 4 vCPUs (Intel Xeon 6975P-C).", "pydefect, finite-size charge corrections, 16 runs: 1 to 5 s each on 4 vCPUs, summing to 41 s.", "Its runs, timed or not, include those on the perfect crystal, and any on an element, but not those behind its hull of competing phases."]}}